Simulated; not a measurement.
{"formula": "BiFeIrO6", "space_group": "P-31c", "property": "electric field gradients and quadrupole couplings", "method": {"name": "r²SCAN+U (U = 2.5 eV on Fe)", "program": "dft", "known_error": "These runs use the DFT code's usual PAW data, as the ground state did."}, "notes": ["Spin–orbit coupling is left out, which can move the gradients at and beside Bi and Ir. In our tests it moved some heavy elements' by next to nothing, and Bi's in Bi₂Se₃ by over half.", "The gradient at Ir depends on how its open d shell is filled, which spin–orbit coupling, left out here, can change. In our tests on four salts of Fe with nearly degenerate d orbitals, the splittings were mostly 1.6 to 3 times too large.", "The remaining notes are on the crystal's structure and ground state.", "The magnetic orders were compared without spin–orbit coupling, which is strong on Ir, and can change which is lowest.", "r²SCAN+U can choose the wrong magnetic order, or give one to a crystal that really has none."], "caution": "Some of these results are doubtful; see the notes after them.", "structure": {"cell": {"a": 5.345, "c": 8.453}, "sites": [["Bi", "2c", "1/3", "2/3", 0.25], ["Fe", "2b", 0, 0, 0], ["Ir", "2d", "2/3", "1/3", 0.25], ["O", "12i", 0.0318, 0.3501, 0.6242]], "relaxed_in": "r²SCAN+U (U = 2.5 eV on Fe)", "starting_structure": "a calculated one from the Alexandria database"}, "values": {"sites": {"Bi": {"Vzz_1e21_V_per_m2": 20.2, "asymmetry": 0.0, "Vzz_axis": "along c", "isotope": "209Bi", "quadrupole_coupling_size_MHz": 206, "highest_NQR_line_MHz": 34.3}, "Fe": {"Vzz_1e21_V_per_m2": 0.9, "asymmetry": 0.0}, "Ir": {"Vzz_1e21_V_per_m2": 15.7, "asymmetry": 0.0, "isotope": "191Ir", "quadrupole_coupling_size_MHz": 311, "highest_NQR_line_MHz": 155}, "O": {"Vzz_1e21_V_per_m2": -11.1, "asymmetry": 0.03, "isotope": "17O", "quadrupole_coupling_size_MHz": 6.87, "highest_NQR_line_MHz": 2.06}}}, "ground_state": {"method": "r²SCAN+U", "program": "dft", "energy_above_hull_meV_per_atom": 122, "magnetic_order": "ferrimagnetic", "kind_of_order_is_decided_in_this_method": false}, "notes_on_the_results": {"notes": ["The gradients are for atoms at rest. Vzz is the tensor's principal value of largest size. A coupling is the size of eQVzz/h, for the isotope's tabulated quadrupole moment Q (Stone, IAEA, INDC(NDS)-0833, 2021, and for Bi arXiv:2503.19488).", "By Löwdin's projections in the DFT code, Bi's p orbital along the axis of Vzz holds 0.51 electrons, and the two across it 0.55 each on average. These counts move charge from anions to cations, so they compare only between sites with like neighbours, and to about 0.03 electron. In our tests an imbalance of under 0.2 electron followed the gradient poorly.", "The gradient at Ir is less sure than the known error says.", "At Fe, Ir and O, a coarser mesh of k-points may change the gradient by up to a quarter, or by 0.04 × 10²¹ V/m² where it is small.", "The gradients are those of the magnetic state, whose order, uneven filling of the orbitals or slight distortion can give a site a gradient or an asymmetry that the structure's symmetry forbids. Where it makes a site's atoms differ, the largest is given. Vzz runs from −0.05 to +0.90 at Fe and from −11.1 to −10.7 at O. An NQR line leaves out the hyperfine field of that order, which would split it.", "The remaining notes are on the crystal's structure and ground state.", "The magnetic order is undecided, since the lowest states are too close to rank with confidence.", "The Ir ions lie on a symmetry axis and, by a rough count from the net moment, may have their d level partly filled. Uniform strains that split it led to no clearly lower state, but no run started from a Jahn–Teller distortion that alternates from ion to ion. So r²SCAN+U could have missed a gap that needs such a distortion, or an order of the orbitals or charges.", "The electrons with a U may settle in several states, and this is the lowest that a search found in this cell.", "The crystal comes out as a metal with its U, which suits insulators: a U favours moments, and an order of charges or orbitals that would open a gap can be missed.", "Spin–orbit coupling takes the ground state's density of states at the Fermi level from 0.25 to 0.36 per eV per atom."]}, "run_times": {"this_property": ["r²SCAN+U single point with electric field gradients (18 atoms, 1,152 k-points, spin-polarised): 2.6 min on 16 vCPUs (Intel Xeon).", "r²SCAN+U single point with electric field gradients on a coarser k-mesh as a check (18 atoms, 486 k-points, spin-polarised): 1.8 min on 4 vCPUs (Intel Xeon).", "r²SCAN+U single point (18 atoms, 486 k-points, spin-polarised): 54 s on 16 vCPUs (AMD EPYC).", "Together these used 64 vCPU-minutes."]}}